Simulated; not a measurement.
{"defect": "a dangling bond on Si, backed by one Ge, one O and one Si", "passivant": "F", "place": "0.7 Å into the Si₀.₅Ge₀.₅ from interface 2, strained Si₀.₅Ge₀.₅(001) under SiO₂", "stack": "SiO₂ on strained Si₀.₅Ge₀.₅(001)", "series": ["one dangling bond's passivants (at H111, a dangling bond on Si, backed by one Ge, one O and one Si) in a stack of SiO₂ on strained Si₀.₅Ge₀.₅(001), by the passivant", "F on the dangling bonds in a stack of SiO₂ on strained Si₀.₅Ge₀.₅(001)", "F, at the dangling bond that H111 leaves in a stack of SiO₂ on Si(001) (model 3), and in stacks of the same bonding, by the channel's share of Ge"], "model": "The clean cell has 208 atoms and is 10.9 × 10.9 Å in the plane. It repeats 18 Å of Si₀.₅Ge₀.₅ and 12 Å of amorphous SiO₂, with no vacuum. In the plane the Si₀.₅Ge₀.₅ has r²SCAN's lattice constant of Si (a = 5.444 Å). The alloy is ordered, but its atoms that bond to the film's anions are all Si, and so are those that bear H. Its band edges are those of a 16-atom cell, which in r²SCAN lay within 0.06 eV (about 10% of the gap) of the mean of six random 64-atom ones. The film is one small, fully bonded network of about 2.2 g/cm³, which stands in for the glass. The channel's atoms with one, two and three bonds to O number 2, 5 and 2 at interface 1, and 2, 5 and 0 at interface 2. The cell has the bonds of a model of SiO₂ on Si(001). That is one of 48 networks that were annealed by switching bonds under a model of springs, with six H atoms on chosen sorts of site. The learned potential PET-MAD relaxed the lowest, and r²SCAN chose among eight for a low energy, a clean gap, a small field in the channel and a usual density. The cell was aged until 47 anneals and pushes with PET-MAD proposed nothing that r²SCAN put 0.01 eV lower. r²SCAN then relaxed its atoms and its period. A real interface has many local structures, and this is only one. The disorder of so small a cell leaves a built-in field of about 0.5 V/nm in the film, in HSE06, which shifts its levels with depth.", "method": "Plane-wave PAW DFT in our DFT code, with waves that fade out about a cutoff of 510 eV and end at 561, the one k-point (¼, ¼, ¼) and 0.01 eV of Gaussian smearing. The meta-GGA r²SCAN and the screened hybrid HSE06 each relaxed all the atoms, at a fixed lattice. The learned potential PET-MAD, which knows no charge, relaxed 11 starts of the bare defect and 40 with the passivant, and proposed their forms. Rough neutral single points, and then the relaxed states' orbitals, suggested which charges could be stable with the Fermi level between about -1.6 and 2.5 eV on HSE06's scale below. No charge past ±4 was tried, nor past ±2 in a cell that differs from the clean one only by an O atom or an added H. r²SCAN relaxed the likeliest forms, and any that were built by rule, with the charge +1, 0 or −1 when bare and 0 with the passivant. In each charge that the passivated one held, it also relaxed any new form among the lowest two that another learned potential found from those forms and 32 or more distortions. For the passivated defect that search had two rounds, whose starts and forms are counted together, repeats included. The second had more and other distortions, and handed up to twice as many forms to r²SCAN. HSE06 relaxed the lowest of them, and further starts. Each charge's lowest state was then solved again with a free spin and a search for lower electronic states. A charge counts only if it stays at the defect, and its periodic images are removed by this study's own solution of Komsa and Pasquarello's model for layered dielectrics. The single points are only of the charges that HSE06 holds. So small a cell can't show a shallow level. A layer's band edges are calculated apart, in the same functional on a k-mesh, and lined up by the potential at its inner atoms. They are the bulk material's, and lack a thin layer's confinement, though a monolayer's are those of the lone sheet. A crystal's have r²SCAN's shift from spin–orbit coupling, which nothing else has, and a glass's lie in the tails of its bands. No energy has vibrations or temperature.", "known_errors": "Against 10 measured activation energies of H₂'s reaction with dangling bonds and of the H's loss, with zero-point terms, HSE06 was 0.35 eV off on average (16% of their size). That missed our marks, but beat predicting no change between like cases. The others' mean misses were: HISS 0.36 eV (17%), r²SCAN 0.39 eV (18%). At the Si and Ge of a channel, its barriers counted from H₂ in the gas were on average 0.33 eV too low (21%), and its energies to free an H atom 0.48 eV too high (18%). Some of the measured barriers count from H₂ dissolved in the oxide, which could move that first error by 0.1 eV (6%) either way. Those are all in Si, SiGe, SiC or SiO₂, and no other material's, passivant's or step's energy was checked. r²SCAN's anharmonic X–H stretches were on average 2.6% from 12 measured ones, some of them on free surfaces. That failed our check, as it did no better between like cases than predicting no change. Against 10 measured levels of dangling bonds at Si and SiC under SiO₂, HSE06 was 0.58 eV off on average (28% of the gap). That failed our check, as it did no better between like cases than predicting no change. On Si its +1/0 levels were on average 0.31 eV too low (28%), and its 0/−1 levels 0.13 eV too high (12%). On SiC those of a C adatom over a second-layer C, which may not be the measured centre, were 2.01 eV too high (62%). Against 46 measured levels of main-group defects in bulk crystals, placed in the middle of such stacks' channels, HSE06 gave a value for 43, and was 0.13 eV off on average (7% of the gap). That missed our marks, but beat predicting no change between like cases. Against 24 measured levels of transition metals placed likewise, HSE06 was 0.18 eV off on average (13% of the gap). That passed our check. Against 9 measured levels in insulators, which are less surely assigned, HSE06 gave a value for 7, and was 0.54 eV off on average (8% of the insulator's calculated gap), mostly too low. That missed our marks, but beat predicting no change between like cases. Against 36 measured valence offsets at insulators, HSE06 was 0.73 eV off on average (36% of their size), mostly too low. That missed our marks, but beat predicting no change between like cases. HSE06's isotropic hyperfine couplings were a median of 22% from 9 measured ones. That missed our marks, but beat predicting no change between like cases. This stack's HSE06 barrier for electrons from Si₀.₅Ge₀.₅ into amorphous SiO₂, as a mean over its interfaces, is 0.70 eV (23%) under one laboratory's measurement. A 4×4 k-mesh moved r²SCAN's formation energies of seven defects by up to 0.03 eV (about 1%) in a stack on Si that is 12 Å wide, and a Si vacancy's by 0.18 eV (about 5%) in one of 11 Å. The search for forms had one round unless the method says two, and it can miss a lower one, above all in a glass. After one round, a harder search put some charge over 0.1 eV lower in r²SCAN in 18 of 70 random defects, by 0.55 eV on average (19% of those formation energies) and up to 1.3. After two, a third round did so in 8 of 50 others, by 0.47 eV on average (23% of those formation energies) and up to 1.0. A state with fewer than two unpaired electrons had our DFT code's light search for lower electronic states, and its standard one lowered none of 180 such states. In 139 defects, VASP's r²SCAN levels on the same structures differed by 0.02 eV on average (0.8% of the first layer's HSE06 gap). In 73 cases drawn at random, a wider search from another seed found a passivated form over 0.1 eV lower in r²SCAN for 21, by up to 3.44 eV (74% of its binding energy). In 69 cases, VASP's r²SCAN binding energy on the same structures differed by 0.03 eV on average (0.5%).", "notes": ["The stack was built round an H atom at this site, so a larger passivant may have less room than one that was there as the insulator grew.", "In each charge the search preferred forms in which the passivant stays as a cap on that atom. One with other bonds can be lower.", "The lone interstitial: In HSE06's charge +1 it brings the new bonds Si55–F209 and Si64–F209. In HSE06's charge −1 it brings the new bond Si55–F209.", "Bare: At a level outside the gap of Si₀.₅Ge₀.₅, one of the two charges would in time give its carrier to those bands. It stays at the defect here, since this thin cell's gap is wider or its own atoms hold it.", "With the passivant: No other charge was run, as no form had an orbital at the defect that could take one in that range. This cell can't show a shallow level."], "conventions": "Edges, levels and orbitals count from each functional's own valence edge of Si₀.₅Ge₀.₅, where that layer comes nearest to the bare defect, though a lone interstitial inside that layer counts from the edge at its own place. A built-in field makes that edge vary with depth, which moves any energy that changes the charge. A binding energy is what it takes to remove the passivant, and a reaction energy is negative where passivation gives energy off. An energy at an edge or at mid-gap has the Fermi level there in Si₀.₅Ge₀.₅, and each defect in its lowest held charge. Atoms keep their numbers in the clean stack, added ones follow those, and z runs across the layers. Each near atom is at its periodic image nearest the defect, so a bond may cross the cell's edge. An IAO charge is an atom's charge in our DFT code's intrinsic atomic orbitals.", "band_edges_eV": {"HSE06": {"Si₀.₅Ge₀.₅": {"valence": 0.0, "conduction": 0.74}, "amorphous SiO₂": {"valence": -4.68, "conduction": 2.8}}, "HISS": {"Si₀.₅Ge₀.₅": {"valence": 0.0, "conduction": 0.98}, "amorphous SiO₂": {"valence": -5.21, "conduction": 3.33}}, "TASK": {"Si₀.₅Ge₀.₅": {"valence": 0.0, "conduction": 0.72}, "amorphous SiO₂": {"valence": -4.43, "conduction": 4.07}}, "r²SCAN": {"Si₀.₅Ge₀.₅": {"valence": 0.0, "conduction": 0.42}, "amorphous SiO₂": {"valence": -4.05, "conduction": 2.32}}, "G₀W₀ from HSE06, in the bulk crystal, on HSE06's scale, with no like correction to the defect's levels": {"known_error": "G₀W₀'s edges aren't shown to be better than the hybrids'. It has no vertex terms or vibrations, its gap of Si is 1.41 eV, or 26% over the 1.12 measured at room temperature, and a start from r²SCAN made seven crystals' gaps 6 to 15% narrower.", "Si₀.₅Ge₀.₅": {"valence": -0.55, "conduction": 0.43}}}, "binding_energy_eV": {"against a free F atom": {"with both in charge 0": {"HSE06": 5.6, "HISS": 5.71, "r²SCAN": 5.8}, "at the valence edge": {"HSE06": 5.48, "HISS": 5.5, "r²SCAN": 5.8}, "at mid-gap": {"HSE06": 5.6, "HISS": 5.71, "r²SCAN": 5.8}, "at the conduction edge": {"HSE06": 5.6, "HISS": 5.71, "r²SCAN": 5.8}}, "against interstitial F, as found at one place 8.4 Å into the Si₀.₅Ge₀.₅": {"at the valence edge, where HSE06 gives that the charge +1": {"HSE06": 2.63, "r²SCAN": 2.92}, "at mid-gap, where HSE06 gives that the charge −1": {"HSE06": 3.09, "r²SCAN": 2.98}, "at the conduction edge, where HSE06 gives that the charge −1": {"HSE06": 2.72, "r²SCAN": 2.77}}}, "reaction_energy_at_mid-gap_eV": {"exchanging atoms with F₂ molecules": {"HSE06": -4.82, "HISS": -5.06, "r²SCAN": -4.95}, "from HF, giving off 1/2 H₂": {"HSE06": -1.91, "HISS": -2.02, "r²SCAN": -2.13}}, "effect on the gap of Si₀.₅Ge₀.₅": {"bare, it has a deep level in the gap; with the passivant, it is neutral across the gap": ["HSE06", "HISS"], "bare, it is neutral across the gap; with the passivant, it is neutral across the gap": ["r²SCAN"]}, "lowest_held_charges_as_the_Fermi_level_rises_through_that_gap": {"bare": {"HSE06": ["+1", "0"], "HISS": ["+1", "0"], "TASK": ["0"], "r²SCAN": ["0"]}, "passivated": {"HSE06": ["0"], "HISS": ["0"], "r²SCAN": ["0"]}}, "charge_transition_levels_eV": {"bare": {"+1/0": {"HSE06": 0.11, "HISS": 0.21, "TASK": -0.09, "r²SCAN": -0.12}, "0/−1": {"HSE06": 0.86, "HISS": 1.21, "TASK": 0.89, "r²SCAN": 0.64}}, "passivated": "No deep level was found."}, "agreement_of_the_functionals": {"spread_of_the_binding_energy_at_mid-gap": "0.20 eV, or 4% of HSE06's binding energy", "all_give_the_reaction_with_the_elements_one_sign": true, "all_give_one_effect_on_the_gap": false}, "bare_at_mid-gap_in_HSE06": [{"charge": "0", "net_spin_moment_mu_B": 1, "atoms": [{"atom": "Si1", "bonds_angstrom": {"O154": 1.634, "Si10": 2.318, "Ge9": 2.366}, "bond_angles_degrees": [108.7, 110.7, 115.5], "iao_charge": 0.57, "iao_charge_in_the_clean_stack": 0.71}], "largest_move_of_a_host_atom_angstrom": {"within 5 Å": 0.4, "beyond": 0.08}, "hirshfeld_spins": {"Si1": 0.53}, "hyperfine_couplings_MHz": [{"atom": "Si1", "isotope": "Si-29", "isotropic": -521.4, "principal_values": [-650.7, -459.2, -454.2]}, {"atom": "O187", "isotope": "O-17", "isotropic": -45.3, "principal_values": [-54.1, -40.9, -40.8]}, {"atom": "O154", "isotope": "O-17", "isotropic": -23.2, "principal_values": [-43.7, -13.4, -12.5]}, {"atom": "Si10", "isotope": "Si-29", "isotropic": -32.4, "principal_values": [-43.0, -28.7, -25.5]}], "localised_orbitals": [{"eV": -0.3, "spin": "up", "filling": 1.0, "share_on_the_near_atoms": 0.79, "largest_shares": {"Si1": 0.39, "Ge9": 0.07, "Si10": 0.07, "O154": 0.06}}], "included_correction_for_periodic_images_eV": 0.0}], "passivated_in_HSE06": [{"charge": "0", "net_spin_moment_mu_B": 0, "atoms": [{"atom": "F209", "bonds_angstrom": {"Si1": 1.594}, "iao_charge": -0.54}, {"atom": "Si1", "bonds_angstrom": {"F209": 1.594, "O154": 1.621, "Ge9": 2.348, "Si10": 2.349}, "bond_angles_degrees": [99.0, 101.8, 105.2, 109.2, 120.1, 122.5], "iao_charge": 1.14, "iao_charge_in_the_clean_stack": 0.71}], "new_bonds_angstrom": {"Si1–F209": 1.59}, "largest_move_of_a_host_atom_angstrom": {"within 5 Å": 0.15, "beyond": 0.07}, "included_correction_for_periodic_images_eV": 0.0, "near_atoms_angstrom": {"Si1": [-0.2, -0.54, 0.55], "F209": [0.2, 0.54, -0.55], "O154": [-1.0, -1.64, -0.33], "Ge9": [-1.38, 0.87, 2.02], "Si10": [1.39, -1.76, 1.77], "O187": [2.57, 1.16, -0.65], "Si129": [-1.83, -2.08, -1.65], "O178": [1.28, 0.7, -2.98], "O156": [-2.01, 2.61, -0.56], "O189": [-2.49, -0.77, -2.35], "Si6": [-2.9, 2.03, 0.66], "Si133": [2.7, 0.89, -2.24], "O207": [-0.3, 2.77, -2.55], "Si2": [3.01, 2.35, 0.4], "Si142": [0.11, 1.62, -3.59], "Si139": [-1.36, 3.59, -1.65], "O162": [-1.16, 0.72, -4.03], "Ge22": [-2.73, -0.52, 3.39], "Si19": [0.06, -3.09, 3.21]}}], "run_times": ["r²SCAN relaxation in our DFT code, 45 runs (207 to 209 atoms): 57 to 904 s each on 16 vCPUs (AMD EPYC, AMD EPYC 9755, Intel Xeon, Intel Xeon 6975P-C).", "search of the defect's forms with the learned potential PET-MAD, 5 runs (207 to 209 atoms): 134 to 326 s each on 16 vCPUs (AMD EPYC, Intel Xeon).", "r²SCAN single point with a search for lower states in our DFT code, 8 runs (207 to 209 atoms): 113 to 291 s each on 16 vCPUs (AMD EPYC, Intel Xeon, Intel Xeon 6975P-C).", "r²SCAN rough single points on the proposed forms in our DFT code, 7 runs (207 to 209 atoms): 30 to 231 s each on 16 vCPUs (Intel Xeon, Intel Xeon 6975P-C).", "HSE06 relaxation in our DFT code, 9 runs (208 to 209 atoms): 239 to 5,089 s each on 16 vCPUs (AMD EPYC, AMD EPYC 9755, Intel Xeon, Intel Xeon 6975P-C).", "HSE06 single point with a search for lower states in our DFT code, 4 runs (207 to 208 atoms): 31 to 36 s each on one H200.", "HSE06 relaxation in our DFT code, 3 runs (207 atoms): 15 to 24 s each on one H200.", "HISS single point with a search for lower states in our DFT code, 3 runs (207 atoms): 49 to 57 s each on one H200.", "HISS single point with a search for lower states in our DFT code (208 atoms): 64 s on one H100.", "TASK single point with a search for lower states in our DFT code, 4 runs (207 to 208 atoms): 99 to 264 s each on 16 vCPUs (AMD EPYC, Intel Xeon).", "relaxations with a learned potential, and not DFT, 8 runs (208 to 209 atoms): 6 to 10 s each on one shared H100.", "HSE06 single point with a search for lower states in our DFT code, 4 runs (208 to 209 atoms): 555 to 1,014 s each on 32 vCPUs (AMD EPYC, Intel Xeon).", "HISS single point with a search for lower states in our DFT code (208 atoms): 972 s on 32 vCPUs (AMD EPYC 9755)."]}